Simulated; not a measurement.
{"formula": "LuCoC", "space_group": "P4_2/mmc", "property": "surface energy and work function", "of": {"face": "(0 0 1)", "terminations": ["Lu, with CoC at 1.65 Å beneath it as cut", "CoC, with Lu at 1.65 Å beneath it as cut"]}, "method": {"name": "r²SCAN on a slab", "program": "dft", "known_error": "In our r²SCAN tests on four faces of Fe and Ni, work functions were 0.25 to 1.0 eV too low, and Fe's mean surface energy matched measurement; other magnets' are untested."}, "notes": ["The slab was started in the crystal's magnetic order, and no other was tried at the face.", "The surface stress is rough: in our test on one face of a metal, it went from 0.8 to 1.9 N/m with the mesh and the thickness.", "The moments are sizes, for each element's outermost atoms, however deep those lie. Each is within a sphere whose radius is about 0.4 of its atom's shortest bond, so a change in that bond at the face changes the value by that alone.", "The cut breaks 30.9 Lu–Co (3.03 to 3.04 Å), 15.4 Lu–C (2.44 Å) and 7.7 Lu–Lu (3.30 Å) bonds per nm², for the two new faces together.", "The slab's two sides differ, so its energy and stress are their means, and any pair of numbers is in the order of the terminations.", "The slab is bare and stoichiometric. A learned potential (PET-OMat) chose its cut and starting positions, from which r²SCAN relaxed it, with its middle held. A reconstruction may have been missed, and no other thickness was tried.", "The remaining notes are on the crystal's structure and ground state.", "r²SCAN can give a metal moments that are too large, or that the real one lacks, and can choose the wrong order."], "structure": {"cell": {"a": 3.598, "c": 6.606}, "sites": [["Lu", "2e", 0, 0, 0.25], ["Co", "2b", 0.5, 0.5, 0], ["C", "2c", 0, 0.5, 0]], "relaxed_in": "r²SCAN", "starting_structure": "a calculated one from the Materials Project", "slab": {"atoms": 48, "thickness_A": 13.2, "surface_cell": {"a": 7.2, "b": 7.2, "gamma": 90.0}}}, "values": {"mean_surface_energy_J_per_m2": 2.37, "work_function_eV": [3.44, 5.3], "mean_tensile_surface_stress_averaged_over_directions_N_per_m": 0.5, "outer_atoms_move_out_from_slab_middle_A": [{"Lu": -0.09}, {"Co": -0.16, "C": -0.12}], "moment_within_spheres_of_topmost_atoms_μB": [{"Co": 1.04}, {"Co": 1.49}], "their_moment_within_spheres_in_the_crystal_μB": [{"Co": 1.31}, {"Co": 1.31}]}, "ground_state": {"method": "r²SCAN", "program": "dft", "energy_above_hull_meV_per_atom": 0, "magnetic_order": "antiferromagnetic"}, "notes_on_the_results": {"notes": ["Another cut of this face gives 2.39 J/m², as the mean of its two sides.", "Another cut of this face gives 2.36 J/m²."]}, "run_times": {"this_property": ["The learned potential PET-OMat, first guess at the structure, which DFT may not use (24 atoms): 12 s on 4 vCPUs (AMD EPYC).", "The learned potential PET-OMat, screening and relaxations of candidate slabs, 4 runs (at most 96 atoms): from 91 s (1 face) to 7.3 min (7 faces) on 16 vCPUs (AMD EPYC), summing to 15 min.", "r²SCAN relaxation in a fixed cell, unfinished (72 atoms, 18 k-points, spin-polarised, cell with vacuum): 5.0 h on 16 vCPUs (AMD EPYC).", "r²SCAN relaxation in a fixed cell, 6 runs (spin-polarised, cell with vacuum): from 2.5 min (48 atoms, 36 k-points, 5 steps) to 17 min (72 atoms, 18 k-points, 8 steps) on 16 vCPUs, summing to 50 min.", "r²SCAN single point, 9 runs (spin-polarised): from 1.9 min (48 atoms, 64 k-points, cell with vacuum) to 14 min (72 atoms, 64 k-points, cell with vacuum) on 16 vCPUs, summing to 59 min.", "Together these used 113 vCPU-hours.", "These runs were for 7 cuts of its faces together."]}}